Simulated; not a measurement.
{"material": "amorphous Hf₀.₇Nb₀.₃O₂.₁₅ on 4H-SiC", "family": "amorphous insulators on GaN and silicon carbide", "design": {"channel": "4H-SiC", "host": "Hf", "guest": "Nb", "share": 0.3, "nitrogen": 0}, "what": "one periodic stack of amorphous Hf₀.₇Nb₀.₃O₂.₁₅ and 4H-SiC(0001), with two interfaces", "formula": "Hf19Nb8C120H24O70Si120", "method": "Quenched from the melt with the learned potential PET-MAD, and partly relaxed in r²SCAN with the channel's inner planes held. The barriers use this stack's line-up, HSE06 edges for the channel, and dielectric-dependent PBE0 edges for the vibrating glass. The channel is two mirrored halves, whose backs are capped with hydrogen and face each other across a gap.", "check_against_measurements": {"summary": "Barriers for holes were compared with 18 photoemission values from three groups, mostly of simple oxides on GaN. A change of insulator within one group's values was 0.63 eV off, against 1.03 eV for predicting no change, but among the metal oxides alone it was hardly better than predicting no change. Barriers for electrons failed the same check (1.6 eV off, no better than no change), and oxynitrides, the interface's own dipole and the other properties are unchecked.", "properties": {"barrier for holes": {"bar": "missed, with an error in a change of 0.63 eV, where 0.5 was allowed and predicting no change gives 1.03", "least_change_taken_as_resolved": "0.65 eV"}}, "failed": {"barrier for electrons": "an error in a change of 1.63 eV, against a bar of 0.50 and 1.60 for predicting no change"}}, "known_limit": "Against 12 measured cases on GaN and SiC, ten of this method's conduction edges were within about 0.8 eV, as often high as low. MgO's was about 3 eV too low, and that of an oxide of Al and Ti 1.5 eV too high. So a change in the barrier for electrons between insulators was no better than predicting none.", "caveats": ["By our own rule, a cell is partly crystallised if its cations' strongest Bragg peak is over half a perfect crystal's. Glassy ones have 0.15 to 0.4 of it, and some lie between.", "The hybrid's gaps of these glasses can miss those of real films by about 2 eV either way. Silica's is 9.9 eV against a measured 8.9 (Afanas'ev and Stesmans, 2000), and MgO's barriers on GaN are 2.3 eV for holes and 0.1 for electrons, against a measured 1.2 and 2.8 (Supardan and colleagues, 2019)."], "against_photoemission": "This very pair wasn't compared. In the check's HfO₂ on 4H-SiC, the insulator's conduction edge over the channel's valence edge is 0.23 eV above one group's measured value, and the barrier for holes is 0.57 eV above one group's measured value. This design may miss by another amount.", "quench_ps": 13.8, "partly_crystallised": false, "strongest_bragg_peak_of_the_cations": 0.302, "barriers_ev": {"electrons": 0.162, "holes": 2.275}, "r2scan_gap_at_one_k_point_ev": 1.594, "largest_force_left_ev_angstrom": 0.442, "structure_from_learned_potential": {"lattice_angstrom": [[9.228, 5.328, 0.0], [-9.228, 5.328, 0.0], [0.0, 0.0, 43.247]], "sites_fractional": [["Si", 0.0012, 0.5053, 0.6325], ["Si", 0.1663, 0.8377, 0.6308], ["Si", 0.9948, 0.0003, 0.6336], ["Si", 0.1614, 0.3367, 0.6363], ["Si", 0.3324, 0.6715, 0.6334], ["Si", 0.3341, 0.172, 0.6345], ["Si", 0.4983, 0.4989, 0.6351], ["Si", 0.6634, 0.8354, 0.6337], ["Si", 0.5022, 0.0064, 0.6342], ["Si", 0.6692, 0.3369, 0.6328], ["Si", 0.8298, 0.6665, 0.6344], ["Si", 0.8317, 0.1678, 0.6337], ["C", 0.1674, 0.6701, 0.6178], ["C", 0.3351, 0.0059, 0.6195], ["C", 0.1645, 0.1696, 0.621], ["C", 0.3314, 0.5013, 0.621], ["C", 0.4989, 0.8373, 0.6192], ["C", 0.5006, 0.3358, 0.6192], ["C", 0.6634, 0.6676, 0.6202], ["C", 0.8302, 0.0009, 0.6188], ["C", 0.6672, 0.1693, 0.6187], ["C", 0.8341, 0.5038, 0.6188], ["C", 0.9963, 0.8346, 0.6191], ["C", 0.9979, 0.3355, 0.6196], ["Si", 0.1669, 0.6669, 0.5748], ["Si", 0.3343, 0.0016, 0.5756], ["Si", 0.1663, 0.1675, 0.5763], ["Si", 0.3329, 0.4998, 0.5763], ["Si", 0.4999, 0.8342, 0.5755], ["Si", 0.5, 0.3338, 0.5756], ["Si", 0.6658, 0.6665, 0.576], ["Si", 0.8326, 0.0, 0.5754], ["Si", 0.6667, 0.1669, 0.5754], ["Si", 0.8334, 0.5007, 0.5753], ["Si", 0.9987, 0.8333, 0.5754], ["Si", 0.9997, 0.3335, 0.5757], ["C", 0.1667, 0.5, 0.561], ["C", 0.3333, 0.8333, 0.561], ["C", 0.1667, 1.0, 0.561], ["C", 0.3333, 0.3333, 0.561], ["C", 0.5, 0.6667, 0.561], ["C", 0.5, 0.1667, 0.561], ["C", 0.6667, 0.5, 0.561], ["C", 0.8333, 0.8333, 0.561], ["C", 0.6667, 1.0, 0.561], ["C", 0.8333, 0.3333, 0.561], ["C", 0.0, 0.6667, 0.561], ["C", 0.0, 0.1667, 0.561], ["Si", 0.1667, 0.5, 0.5172], ["Si", 0.3333, 0.8333, 0.5172], ["Si", 0.1667, 1.0, 0.5172], ["Si", 0.3333, 0.3333, 0.5172], ["Si", 0.5, 0.6667, 0.5172], ["Si", 0.5, 0.1667, 0.5172], ["Si", 0.6667, 0.5, 0.5172], ["Si", 0.8333, 0.8333, 0.5172], ["Si", 0.6667, 1.0, 0.5172], ["Si", 0.8333, 0.3333, 0.5172], ["Si", 0.0, 0.6667, 0.5172], ["Si", 0.0, 0.1667, 0.5172], ["C", 0.1667, 0.6667, 0.5026], ["C", 0.3333, 0.0, 0.5026], ["C", 0.1667, 0.1667, 0.5026], ["C", 0.3333, 0.5, 0.5026], ["C", 0.5, 0.8333, 0.5026], ["C", 0.5, 0.3333, 0.5026], ["C", 0.6667, 0.6667, 0.5026], ["C", 0.8333, 0.0, 0.5026], ["C", 0.6667, 0.1667, 0.5026], ["C", 0.8333, 0.5, 0.5026], ["C", 0.0, 0.8333, 0.5026], ["C", 0.0, 0.3333, 0.5026], ["Si", 0.1667, 0.6667, 0.459], ["Si", 0.3333, 0.0, 0.459], ["Si", 0.1667, 0.1667, 0.459], ["Si", 0.3333, 0.5, 0.459], ["Si", 0.5, 0.8333, 0.459], ["Si", 0.5, 0.3333, 0.459], ["Si", 0.6667, 0.6667, 0.459], ["Si", 0.8333, 0.0, 0.459], ["Si", 0.6667, 0.1667, 0.459], ["Si", 0.8333, 0.5, 0.459], ["Si", 0.0, 0.8333, 0.459], ["Si", 0.0, 0.3333, 0.459], ["C", 1.0, 0.5, 0.4446], ["C", 0.1667, 0.8333, 0.4446], ["C", 0.0, 0.0, 0.4446], ["C", 0.1667, 0.3333, 0.4446], ["C", 0.3333, 0.6667, 0.4446], ["C", 0.3333, 0.1667, 0.4446], ["C", 0.5, 0.5, 0.4446], ["C", 0.6667, 0.8333, 0.4446], ["C", 0.5, 1.0, 0.4446], ["C", 0.6667, 0.3333, 0.4446], ["C", 0.8333, 0.6667, 0.4446], ["C", 0.8333, 0.1667, 0.4446], ["Si", 1.0, 0.5, 0.4008], ["Si", 0.1667, 0.8333, 0.4008], ["Si", 0.0, 0.0, 0.4008], ["Si", 0.1667, 0.3333, 0.4008], ["Si", 0.3333, 0.6667, 0.4008], ["Si", 0.3333, 0.1667, 0.4008], ["Si", 0.5, 0.5, 0.4008], ["Si", 0.6667, 0.8333, 0.4008], ["Si", 0.5, 1.0, 0.4008], ["Si", 0.6667, 0.3333, 0.4008], ["Si", 0.8333, 0.6667, 0.4008], ["Si", 0.8333, 0.1667, 0.4008], ["C", 0.1667, 0.6667, 0.3862], ["C", 0.3333, 0.0, 0.3862], ["C", 0.1667, 0.1667, 0.3862], ["C", 0.3333, 0.5, 0.3862], ["C", 0.5, 0.8333, 0.3862], ["C", 0.5, 0.3333, 0.3862], ["C", 0.6667, 0.6667, 0.3862], ["C", 0.8333, 0.0, 0.3862], ["C", 0.6667, 0.1667, 0.3862], ["C", 0.8333, 0.5, 0.3862], ["C", 0.0, 0.8333, 0.3862], ["C", 0.0, 0.3333, 0.3862], ["H", 0.1667, 0.6667, 0.3615], ["H", 0.3333, 0.0, 0.3615], ["H", 0.1667, 0.1667, 0.3615], ["H", 0.3333, 0.5, 0.3615], ["H", 0.5, 0.8333, 0.3615], ["H", 0.5, 0.3333, 0.3615], ["H", 0.6667, 0.6667, 0.3615], ["H", 0.8333, 0.0, 0.3615], ["H", 0.6667, 0.1667, 0.3615], ["H", 0.8333, 0.5, 0.3615], ["H", 0.0, 0.8333, 0.3615], ["H", 0.0, 0.3333, 0.3615], ["Si", 0.9961, 0.4991, 0.9978], ["Si", 0.167, 0.8347, 1.0], ["Si", 0.0007, 0.0032, 0.9998], ["Si", 0.1651, 0.3337, 0.0005], ["Si", 0.335, 0.6649, 0.9991], ["Si", 0.3337, 0.1699, 0.0008], ["Si", 0.5008, 0.5006, 0.001], ["Si", 0.6679, 0.8337, 0.0014], ["Si", 0.4988, 0.9997, 0.999], ["Si", 0.665, 0.332, 0.9996], ["Si", 0.8348, 0.6698, 0.9993], ["Si", 0.8315, 0.1705, 0.9988], ["C", 0.1662, 0.6648, 0.0128], ["C", 0.3338, 0.0007, 0.0142], ["C", 0.1659, 0.1675, 0.0146], ["C", 0.333, 0.5005, 0.0151], ["C", 0.4993, 0.8337, 0.0137], ["C", 0.5013, 0.3344, 0.0151], ["C", 0.6687, 0.6681, 0.0148], ["C", 0.8334, 0.0036, 0.014], ["C", 0.6643, 0.1652, 0.0143], ["C", 0.8324, 0.5011, 0.0134], ["C", 0.0004, 0.8355, 0.0145], ["C", 0.9978, 0.335, 0.0138], ["Si", 0.1663, 0.6656, 0.0575], ["Si", 0.3337, 0.0002, 0.058], ["Si", 0.1665, 0.1667, 0.0582], ["Si", 0.3331, 0.5002, 0.0583], ["Si", 0.4996, 0.8335, 0.058], ["Si", 0.5004, 0.3335, 0.0584], ["Si", 0.6674, 0.6668, 0.0584], ["Si", 0.8335, 0.0011, 0.058], ["Si", 0.6661, 0.1661, 0.058], ["Si", 0.8333, 0.5003, 0.0577], ["Si", 0.0, 0.8337, 0.0581], ["Si", 0.9994, 0.3339, 0.0578], ["C", 0.1667, 0.5, 0.0727], ["C", 0.3333, 0.8333, 0.0727], ["C", 0.1667, 1.0, 0.0727], ["C", 0.3333, 0.3333, 0.0727], ["C", 0.5, 0.6667, 0.0727], ["C", 0.5, 0.1667, 0.0727], ["C", 0.6667, 0.5, 0.0727], ["C", 0.8333, 0.8333, 0.0727], ["C", 0.6667, 1.0, 0.0727], ["C", 0.8333, 0.3333, 0.0727], ["C", 0.0, 0.6667, 0.0727], ["C", 0.0, 0.1667, 0.0727], ["Si", 0.1667, 0.5, 0.1164], ["Si", 0.3333, 0.8333, 0.1164], ["Si", 0.1667, 1.0, 0.1164], ["Si", 0.3333, 0.3333, 0.1164], ["Si", 0.5, 0.6667, 0.1164], ["Si", 0.5, 0.1667, 0.1164], ["Si", 0.6667, 0.5, 0.1164], ["Si", 0.8333, 0.8333, 0.1164], ["Si", 0.6667, 1.0, 0.1164], ["Si", 0.8333, 0.3333, 0.1164], ["Si", 0.0, 0.6667, 0.1164], ["Si", 0.0, 0.1667, 0.1164], ["C", 0.1667, 0.6667, 0.131], ["C", 0.3333, 0.0, 0.131], ["C", 0.1667, 0.1667, 0.131], ["C", 0.3333, 0.5, 0.131], ["C", 0.5, 0.8333, 0.131], ["C", 0.5, 0.3333, 0.131], ["C", 0.6667, 0.6667, 0.131], ["C", 0.8333, 0.0, 0.131], ["C", 0.6667, 0.1667, 0.131], ["C", 0.8333, 0.5, 0.131], ["C", 0.0, 0.8333, 0.131], ["C", 0.0, 0.3333, 0.131], ["Si", 0.1667, 0.6667, 0.1747], ["Si", 0.3333, 0.0, 0.1747], ["Si", 0.1667, 0.1667, 0.1747], ["Si", 0.3333, 0.5, 0.1747], ["Si", 0.5, 0.8333, 0.1747], ["Si", 0.5, 0.3333, 0.1747], ["Si", 0.6667, 0.6667, 0.1747], ["Si", 0.8333, 0.0, 0.1747], ["Si", 0.6667, 0.1667, 0.1747], ["Si", 0.8333, 0.5, 0.1747], ["Si", 0.0, 0.8333, 0.1747], ["Si", 0.0, 0.3333, 0.1747], ["C", 1.0, 0.5, 0.1891], ["C", 0.1667, 0.8333, 0.1891], ["C", 0.0, 0.0, 0.1891], ["C", 0.1667, 0.3333, 0.1891], ["C", 0.3333, 0.6667, 0.1891], ["C", 0.3333, 0.1667, 0.1891], ["C", 0.5, 0.5, 0.1891], ["C", 0.6667, 0.8333, 0.1891], ["C", 0.5, 1.0, 0.1891], ["C", 0.6667, 0.3333, 0.1891], ["C", 0.8333, 0.6667, 0.1891], ["C", 0.8333, 0.1667, 0.1891], ["Si", 1.0, 0.5, 0.2329], ["Si", 0.1667, 0.8333, 0.2329], ["Si", 0.0, 0.0, 0.2329], ["Si", 0.1667, 0.3333, 0.2329], ["Si", 0.3333, 0.6667, 0.2329], ["Si", 0.3333, 0.1667, 0.2329], ["Si", 0.5, 0.5, 0.2329], ["Si", 0.6667, 0.8333, 0.2329], ["Si", 0.5, 1.0, 0.2329], ["Si", 0.6667, 0.3333, 0.2329], ["Si", 0.8333, 0.6667, 0.2329], ["Si", 0.8333, 0.1667, 0.2329], ["C", 0.1667, 0.6667, 0.2475], ["C", 0.3333, 0.0, 0.2475], ["C", 0.1667, 0.1667, 0.2475], ["C", 0.3333, 0.5, 0.2475], ["C", 0.5, 0.8333, 0.2475], ["C", 0.5, 0.3333, 0.2475], ["C", 0.6667, 0.6667, 0.2475], ["C", 0.8333, 0.0, 0.2475], ["C", 0.6667, 0.1667, 0.2475], ["C", 0.8333, 0.5, 0.2475], ["C", 0.0, 0.8333, 0.2475], ["C", 0.0, 0.3333, 0.2475], ["H", 0.1667, 0.6667, 0.2722], ["H", 0.3333, 0.0, 0.2722], ["H", 0.1667, 0.1667, 0.2722], ["H", 0.3333, 0.5, 0.2722], ["H", 0.5, 0.8333, 0.2722], ["H", 0.5, 0.3333, 0.2722], ["H", 0.6667, 0.6667, 0.2722], ["H", 0.8333, 0.0, 0.2722], ["H", 0.6667, 0.1667, 0.2722], ["H", 0.8333, 0.5, 0.2722], ["H", 0.0, 0.8333, 0.2722], ["H", 0.0, 0.3333, 0.2722], ["Nb", 0.4348, 0.3321, 0.7053], ["O", 0.5319, 0.0589, 0.8462], ["O", 0.9643, 0.7976, 0.9073], ["O", 0.2025, 0.725, 0.8471], ["O", 0.168, 0.3385, 0.9632], ["Hf", 0.9232, 0.1431, 0.8046], ["O", 0.0655, 0.3457, 0.7756], ["O", 0.0729, 0.6071, 0.7861], ["Hf", 0.0392, 0.691, 0.9308], ["Nb", 0.841, 0.9932, 0.7025], ["O", 0.333, 0.6895, 0.6714], ["Nb", 0.1194, 0.5416, 0.8759], ["Hf", 0.691, 0.2092, 0.7028], ["O", 0.001, 0.7085, 0.7212], ["O", 0.6551, 0.8412, 0.6721], ["O", 0.6614, 0.3159, 0.9619], ["O", 0.2406, 0.9897, 0.8369], ["O", 0.7931, 0.5234, 0.7537], ["Nb", 0.8217, 0.3087, 0.9272], ["O", 0.5333, 0.238, 0.7231], ["Hf", 0.2347, 0.443, 0.8078], ["O", 0.3443, 0.1911, 0.6724], ["O", 0.8468, 0.686, 0.9609], ["O", 0.6081, 0.8352, 0.8354], ["Hf", 0.5998, 0.4518, 0.78], ["Hf", 0.7044, 0.0194, 0.8696], ["O", 0.5712, 0.5021, 0.7333], ["O", 0.793, 0.1673, 0.8343], ["O", 0.4682, 0.337, 0.8493], ["O", 0.477, 0.2049, 0.7929], ["O", 0.0798, 0.4346, 0.8394], ["O", 0.8171, 0.6548, 0.6718], ["Nb", 0.7758, 0.7946, 0.8345], ["O", 0.3536, 0.6643, 0.9604], ["O", 0.2117, 0.7359, 0.9031], ["Hf", 0.3215, 0.1975, 0.8211], ["O", 0.1353, 0.2078, 0.8182], ["O", 0.1633, 0.8287, 0.9625], ["Hf", 0.5799, 0.8051, 0.7866], ["Hf", 0.4689, 0.1518, 0.9342], ["O", 0.5394, 0.9718, 0.7868], ["O", 0.8428, 0.1931, 0.8989], ["Hf", 0.3324, 0.4652, 0.9362], ["O", 0.1446, 0.343, 0.6739], ["O", 0.383, 0.3856, 0.7924], ["O", 0.0177, 0.5277, 0.6703], ["Hf", 0.7832, 0.6407, 0.7169], ["O", 0.3088, 0.8357, 0.7184], ["O", 0.9781, 0.4981, 0.959], ["O", 0.3552, 0.5143, 0.8491], ["O", 0.3271, 0.0524, 0.9015], ["O", 0.6488, 0.2621, 0.9077], ["O", 0.4954, 0.9949, 0.9595], ["O", 0.343, 0.1769, 0.9634], ["O", 0.9274, 0.7738, 0.8183], ["Hf", 0.4905, 0.8419, 0.7008], ["O", 0.9903, 0.0017, 0.9619], ["O", 0.8819, 0.3396, 0.7248], ["O", 0.6872, 0.6442, 0.8645], ["O", 0.9682, 0.9926, 0.6713], ["O", 0.6794, 0.3362, 0.6703], ["Hf", 0.3372, 0.9228, 0.8721], ["Nb", 0.1291, 0.6906, 0.6971], ["O", 0.4806, 0.7575, 0.7432], ["O", 0.9478, 0.4969, 0.8996], ["O", 0.975, 0.1336, 0.7274], ["Hf", 0.8532, 0.8544, 0.9339], ["O", 0.7248, 0.899, 0.9068], ["O", 0.828, 0.1887, 0.9609], ["O", 0.4072, 0.3701, 0.9069], ["Hf", 0.1176, 0.7887, 0.8132], ["Hf", 0.2731, 0.7276, 0.7607], ["O", 0.4958, 0.4826, 0.6732], ["O", 0.8746, 0.9827, 0.8509], ["O", 0.1616, 0.8353, 0.6683], ["O", 0.5175, 0.0169, 0.6725], ["O", 0.2774, 0.3212, 0.7255], ["O", 0.1855, 0.4571, 0.902], ["O", 0.6775, 0.0171, 0.7187], ["O", 0.3557, 0.6524, 0.794], ["O", 0.7951, 0.827, 0.7255], ["Nb", 0.4862, 0.4968, 0.8729], ["O", 0.2431, 0.8807, 0.7783], ["O", 0.644, 0.6477, 0.7976], ["Nb", 0.6194, 0.1509, 0.8069], ["O", 0.1621, 0.56, 0.7284], ["O", 0.8037, 0.9392, 0.7909], ["Hf", 0.8989, 0.4199, 0.7699], ["O", 0.6718, 0.8304, 0.9631], ["O", 0.5124, 0.9386, 0.8964], ["Hf", 0.5234, 0.8186, 0.9307], ["O", 0.4967, 0.5016, 0.9639], ["O", 0.8262, 0.1594, 0.6718], ["O", 0.7896, 0.1985, 0.7791], ["O", 0.7337, 0.3815, 0.8016], ["Hf", 0.1004, 0.3467, 0.7185], ["O", 0.4733, 0.6409, 0.907]]}, "structure_after_r2scan": {"lattice_angstrom": [[9.228, 5.328, 0.0], [-9.228, 5.328, 0.0], [0.0, 0.0, 43.247]], "sites_fractional": [["Si", 0.0021, 0.5023, 0.6329], ["Si", 0.1677, 0.8345, 0.6315], ["Si", 0.9967, 0.9975, 0.6333], ["Si", 0.1631, 0.3328, 0.6359], ["Si", 0.3331, 0.668, 0.6331], ["Si", 0.3358, 0.168, 0.6343], ["Si", 0.499, 0.496, 0.6345], ["Si", 0.6655, 0.832, 0.6331], ["Si", 0.5033, 0.0029, 0.6346], ["Si", 0.6687, 0.3332, 0.6336], ["Si", 0.8313, 0.6633, 0.6345], ["Si", 0.8334, 0.1644, 0.6336], ["C", 0.1678, 0.6674, 0.618], ["C", 0.336, 0.0021, 0.6197], ["C", 0.1663, 0.1665, 0.6209], ["C", 0.3323, 0.4987, 0.6207], ["C", 0.5003, 0.8345, 0.6193], ["C", 0.5016, 0.3329, 0.6191], ["C", 0.6652, 0.6647, 0.6201], ["C", 0.832, 0.9985, 0.6186], ["C", 0.6681, 0.167, 0.6192], ["C", 0.834, 0.4999, 0.6193], ["C", 0.9981, 0.8318, 0.6194], ["C", 0.9992, 0.333, 0.6198], ["Si", 0.1669, 0.6665, 0.5749], ["Si", 0.3344, 0.0008, 0.5756], ["Si", 0.1667, 0.1669, 0.5762], ["Si", 0.3329, 0.4994, 0.5762], ["Si", 0.5, 0.8338, 0.5755], ["Si", 0.5003, 0.3332, 0.5756], ["Si", 0.6662, 0.666, 0.5759], ["Si", 0.8329, 0.9997, 0.5753], ["Si", 0.6668, 0.1666, 0.5756], ["Si", 0.8333, 0.4999, 0.5756], ["Si", 0.999, 0.8327, 0.5755], ["Si", 0.9998, 0.3332, 0.5758], ["C", 0.1667, 0.5, 0.561], ["C", 0.3333, 0.8333, 0.561], ["C", 0.1667, 1.0, 0.561], ["C", 0.3333, 0.3333, 0.561], ["C", 0.5, 0.6667, 0.561], ["C", 0.5, 0.1667, 0.561], ["C", 0.6667, 0.5, 0.561], ["C", 0.8333, 0.8333, 0.561], ["C", 0.6667, 1.0, 0.561], ["C", 0.8333, 0.3333, 0.561], ["C", 0.0, 0.6667, 0.561], ["C", 0.0, 0.1667, 0.561], ["Si", 0.1667, 0.5, 0.5172], ["Si", 0.3333, 0.8333, 0.5172], ["Si", 0.1667, 1.0, 0.5172], ["Si", 0.3333, 0.3333, 0.5172], ["Si", 0.5, 0.6667, 0.5172], ["Si", 0.5, 0.1667, 0.5172], ["Si", 0.6667, 0.5, 0.5172], ["Si", 0.8333, 0.8333, 0.5172], ["Si", 0.6667, 1.0, 0.5172], ["Si", 0.8333, 0.3333, 0.5172], ["Si", 0.0, 0.6667, 0.5172], ["Si", 0.0, 0.1667, 0.5172], ["C", 0.1667, 0.6667, 0.5026], ["C", 0.3333, 0.0, 0.5026], ["C", 0.1667, 0.1667, 0.5026], ["C", 0.3333, 0.5, 0.5026], ["C", 0.5, 0.8333, 0.5026], ["C", 0.5, 0.3333, 0.5026], ["C", 0.6667, 0.6667, 0.5026], ["C", 0.8333, 0.0, 0.5026], ["C", 0.6667, 0.1667, 0.5026], ["C", 0.8333, 0.5, 0.5026], ["C", 0.0, 0.8333, 0.5026], ["C", 0.0, 0.3333, 0.5026], ["Si", 0.1667, 0.6667, 0.459], ["Si", 0.3333, 0.0, 0.459], ["Si", 0.1667, 0.1667, 0.459], ["Si", 0.3333, 0.5, 0.459], ["Si", 0.5, 0.8333, 0.459], ["Si", 0.5, 0.3333, 0.459], ["Si", 0.6667, 0.6667, 0.459], ["Si", 0.8333, 0.0, 0.459], ["Si", 0.6667, 0.1667, 0.459], ["Si", 0.8333, 0.5, 0.459], ["Si", 0.0, 0.8333, 0.459], ["Si", 0.0, 0.3333, 0.459], ["C", 1.0, 0.5, 0.4446], ["C", 0.1667, 0.8333, 0.4446], ["C", 0.0, 0.0, 0.4446], ["C", 0.1667, 0.3333, 0.4446], ["C", 0.3333, 0.6667, 0.4446], ["C", 0.3333, 0.1667, 0.4446], ["C", 0.5, 0.5, 0.4446], ["C", 0.6667, 0.8333, 0.4446], ["C", 0.5, 1.0, 0.4446], ["C", 0.6667, 0.3333, 0.4446], ["C", 0.8333, 0.6667, 0.4446], ["C", 0.8333, 0.1667, 0.4446], ["Si", 1.0, 0.5, 0.4008], ["Si", 0.1667, 0.8333, 0.4008], ["Si", 0.0, 0.0, 0.4008], ["Si", 0.1667, 0.3333, 0.4008], ["Si", 0.3333, 0.6667, 0.4008], ["Si", 0.3333, 0.1667, 0.4008], ["Si", 0.5, 0.5, 0.4008], ["Si", 0.6667, 0.8333, 0.4008], ["Si", 0.5, 1.0, 0.4008], ["Si", 0.6667, 0.3333, 0.4008], ["Si", 0.8333, 0.6667, 0.4008], ["Si", 0.8333, 0.1667, 0.4008], ["C", 0.1667, 0.6667, 0.3862], ["C", 0.3333, 0.0, 0.3862], ["C", 0.1667, 0.1667, 0.3862], ["C", 0.3333, 0.5, 0.3862], ["C", 0.5, 0.8333, 0.3862], ["C", 0.5, 0.3333, 0.3862], ["C", 0.6667, 0.6667, 0.3862], ["C", 0.8333, 0.0, 0.3862], ["C", 0.6667, 0.1667, 0.3862], ["C", 0.8333, 0.5, 0.3862], ["C", 0.0, 0.8333, 0.3862], ["C", 0.0, 0.3333, 0.3862], ["H", 0.1667, 0.6667, 0.3615], ["H", 0.3333, 0.0, 0.3615], ["H", 0.1667, 0.1667, 0.3615], ["H", 0.3333, 0.5, 0.3615], ["H", 0.5, 0.8333, 0.3615], ["H", 0.5, 0.3333, 0.3615], ["H", 0.6667, 0.6667, 0.3615], ["H", 0.8333, 0.0, 0.3615], ["H", 0.6667, 0.1667, 0.3615], ["H", 0.8333, 0.5, 0.3615], ["H", 0.0, 0.8333, 0.3615], ["H", 0.0, 0.3333, 0.3615], ["Si", 0.9979, 0.4995, 0.999], ["Si", 0.166, 0.8323, 0.0003], ["Si", 0.9988, 0.9981, 0.9986], ["Si", 0.1642, 0.3332, 0.0006], ["Si", 0.3349, 0.6679, 0.9993], ["Si", 0.3324, 0.1705, 0.0], ["Si", 0.4984, 0.5024, 0.0016], ["Si", 0.6659, 0.8334, 0.0002], ["Si", 0.4995, 0.0017, 0.9993], ["Si", 0.6624, 0.3322, 0.9996], ["Si", 0.8296, 0.6651, 0.0006], ["Si", 0.832, 0.1689, 0.9997], ["C", 0.1663, 0.6652, 0.0139], ["C", 0.3323, 0.0021, 0.0137], ["C", 0.1639, 0.1653, 0.014], ["C", 0.3308, 0.5007, 0.0151], ["C", 0.4998, 0.835, 0.014], ["C", 0.4984, 0.335, 0.015], ["C", 0.6656, 0.6677, 0.0152], ["C", 0.8335, 0.0017, 0.0132], ["C", 0.6658, 0.1669, 0.0144], ["C", 0.8314, 0.4988, 0.0137], ["C", 0.9987, 0.8325, 0.0143], ["C", 0.9981, 0.334, 0.0141], ["Si", 0.1665, 0.6658, 0.0578], ["Si", 0.3332, 0.0006, 0.0578], ["Si", 0.1661, 0.1659, 0.0579], ["Si", 0.3326, 0.5003, 0.0583], ["Si", 0.4999, 0.8337, 0.0579], ["Si", 0.4996, 0.3335, 0.0583], ["Si", 0.6664, 0.6668, 0.0585], ["Si", 0.8334, 0.0004, 0.0577], ["Si", 0.6666, 0.1664, 0.0579], ["Si", 0.833, 0.4996, 0.0578], ["Si", 0.9998, 0.8333, 0.058], ["Si", 0.9995, 0.3337, 0.058], ["C", 0.1667, 0.5, 0.0727], ["C", 0.3333, 0.8333, 0.0727], ["C", 0.1667, 1.0, 0.0727], ["C", 0.3333, 0.3333, 0.0727], ["C", 0.5, 0.6667, 0.0727], ["C", 0.5, 0.1667, 0.0727], ["C", 0.6667, 0.5, 0.0727], ["C", 0.8333, 0.8333, 0.0727], ["C", 0.6667, 1.0, 0.0727], ["C", 0.8333, 0.3333, 0.0727], ["C", 0.0, 0.6667, 0.0727], ["C", 0.0, 0.1667, 0.0727], ["Si", 0.1667, 0.5, 0.1164], ["Si", 0.3333, 0.8333, 0.1164], ["Si", 0.1667, 1.0, 0.1164], ["Si", 0.3333, 0.3333, 0.1164], ["Si", 0.5, 0.6667, 0.1164], ["Si", 0.5, 0.1667, 0.1164], ["Si", 0.6667, 0.5, 0.1164], ["Si", 0.8333, 0.8333, 0.1164], ["Si", 0.6667, 1.0, 0.1164], ["Si", 0.8333, 0.3333, 0.1164], ["Si", 0.0, 0.6667, 0.1164], ["Si", 0.0, 0.1667, 0.1164], ["C", 0.1667, 0.6667, 0.131], ["C", 0.3333, 0.0, 0.131], ["C", 0.1667, 0.1667, 0.131], ["C", 0.3333, 0.5, 0.131], ["C", 0.5, 0.8333, 0.131], ["C", 0.5, 0.3333, 0.131], ["C", 0.6667, 0.6667, 0.131], ["C", 0.8333, 0.0, 0.131], ["C", 0.6667, 0.1667, 0.131], ["C", 0.8333, 0.5, 0.131], ["C", 0.0, 0.8333, 0.131], ["C", 0.0, 0.3333, 0.131], ["Si", 0.1667, 0.6667, 0.1747], ["Si", 0.3333, 0.0, 0.1747], ["Si", 0.1667, 0.1667, 0.1747], ["Si", 0.3333, 0.5, 0.1747], ["Si", 0.5, 0.8333, 0.1747], ["Si", 0.5, 0.3333, 0.1747], ["Si", 0.6667, 0.6667, 0.1747], ["Si", 0.8333, 0.0, 0.1747], ["Si", 0.6667, 0.1667, 0.1747], ["Si", 0.8333, 0.5, 0.1747], ["Si", 0.0, 0.8333, 0.1747], ["Si", 0.0, 0.3333, 0.1747], ["C", 1.0, 0.5, 0.1891], ["C", 0.1667, 0.8333, 0.1891], ["C", 0.0, 0.0, 0.1891], ["C", 0.1667, 0.3333, 0.1891], ["C", 0.3333, 0.6667, 0.1891], ["C", 0.3333, 0.1667, 0.1891], ["C", 0.5, 0.5, 0.1891], ["C", 0.6667, 0.8333, 0.1891], ["C", 0.5, 1.0, 0.1891], ["C", 0.6667, 0.3333, 0.1891], ["C", 0.8333, 0.6667, 0.1891], ["C", 0.8333, 0.1667, 0.1891], ["Si", 1.0, 0.5, 0.2329], ["Si", 0.1667, 0.8333, 0.2329], ["Si", 0.0, 0.0, 0.2329], ["Si", 0.1667, 0.3333, 0.2329], ["Si", 0.3333, 0.6667, 0.2329], ["Si", 0.3333, 0.1667, 0.2329], ["Si", 0.5, 0.5, 0.2329], ["Si", 0.6667, 0.8333, 0.2329], ["Si", 0.5, 1.0, 0.2329], ["Si", 0.6667, 0.3333, 0.2329], ["Si", 0.8333, 0.6667, 0.2329], ["Si", 0.8333, 0.1667, 0.2329], ["C", 0.1667, 0.6667, 0.2475], ["C", 0.3333, 0.0, 0.2475], ["C", 0.1667, 0.1667, 0.2475], ["C", 0.3333, 0.5, 0.2475], ["C", 0.5, 0.8333, 0.2475], ["C", 0.5, 0.3333, 0.2475], ["C", 0.6667, 0.6667, 0.2475], ["C", 0.8333, 0.0, 0.2475], ["C", 0.6667, 0.1667, 0.2475], ["C", 0.8333, 0.5, 0.2475], ["C", 0.0, 0.8333, 0.2475], ["C", 0.0, 0.3333, 0.2475], ["H", 0.1667, 0.6667, 0.2722], ["H", 0.3333, 0.0, 0.2722], ["H", 0.1667, 0.1667, 0.2722], ["H", 0.3333, 0.5, 0.2722], ["H", 0.5, 0.8333, 0.2722], ["H", 0.5, 0.3333, 0.2722], ["H", 0.6667, 0.6667, 0.2722], ["H", 0.8333, 0.0, 0.2722], ["H", 0.6667, 0.1667, 0.2722], ["H", 0.8333, 0.5, 0.2722], ["H", 0.0, 0.8333, 0.2722], ["H", 0.0, 0.3333, 0.2722], ["Nb", 0.4501, 0.3285, 0.7037], ["O", 0.5662, 0.0203, 0.8465], ["O", 0.9992, 0.7465, 0.9099], ["O", 0.2319, 0.6816, 0.848], ["O", 0.1683, 0.3314, 0.9629], ["Hf", 0.9416, 0.0993, 0.795], ["O", 0.0912, 0.324, 0.7718], ["O", 0.0934, 0.5735, 0.7862], ["Hf", 0.1089, 0.6704, 0.9314], ["Nb", 0.8441, 0.9803, 0.7024], ["O", 0.3335, 0.6834, 0.6712], ["Nb", 0.1708, 0.4894, 0.8746], ["Hf", 0.6976, 0.1995, 0.7029], ["O", 0.0173, 0.7058, 0.723], ["O", 0.6604, 0.8351, 0.6716], ["O", 0.645, 0.3176, 0.9625], ["O", 0.2596, 0.9439, 0.8391], ["O", 0.8072, 0.4898, 0.7501], ["Nb", 0.8587, 0.2668, 0.9216], ["O", 0.5497, 0.24, 0.7278], ["Hf", 0.2554, 0.3983, 0.8053], ["O", 0.3527, 0.1824, 0.6723], ["O", 0.8224, 0.6664, 0.9628], ["O", 0.6267, 0.7787, 0.8319], ["Hf", 0.6064, 0.3915, 0.7739], ["Hf", 0.728, 0.9494, 0.8681], ["O", 0.5898, 0.4955, 0.7305], ["O", 0.8203, 0.0948, 0.8303], ["O", 0.4362, 0.267, 0.8494], ["O", 0.4956, 0.1528, 0.7933], ["O", 0.1008, 0.3899, 0.8379], ["O", 0.8223, 0.6512, 0.6722], ["Nb", 0.786, 0.7262, 0.8313], ["O", 0.3474, 0.675, 0.9609], ["O", 0.2708, 0.6875, 0.9031], ["Hf", 0.3248, 0.1355, 0.817], ["O", 0.1438, 0.157, 0.8119], ["O", 0.1661, 0.8208, 0.9627], ["Hf", 0.6005, 0.7537, 0.7827], ["Hf", 0.4929, 0.1603, 0.9341], ["O", 0.5681, 0.9303, 0.7869], ["O", 0.8621, 0.1304, 0.8966], ["Hf", 0.3345, 0.3678, 0.9367], ["O", 0.1475, 0.3319, 0.6736], ["O", 0.3988, 0.3356, 0.79], ["O", 0.0188, 0.5238, 0.6708], ["Hf", 0.8004, 0.6306, 0.7171], ["O", 0.3186, 0.8199, 0.7204], ["O", 0.9985, 0.4989, 0.9602], ["O", 0.3677, 0.4795, 0.8483], ["O", 0.36, 0.0027, 0.9037], ["O", 0.6851, 0.2343, 0.9087], ["O", 0.497, 0.0096, 0.9615], ["O", 0.3411, 0.1902, 0.9611], ["O", 0.9413, 0.7104, 0.8165], ["Hf", 0.4967, 0.8311, 0.7001], ["O", 0.9933, 0.9845, 0.9606], ["O", 0.8936, 0.316, 0.7238], ["O", 0.684, 0.5639, 0.8598], ["O", 0.9725, 0.987, 0.6711], ["O", 0.6722, 0.328, 0.6718], ["Hf", 0.3739, 0.8848, 0.8728], ["Nb", 0.1402, 0.6848, 0.6974], ["O", 0.4943, 0.7343, 0.7404], ["O", 0.0024, 0.4535, 0.8987], ["O", 0.9812, 0.1119, 0.7289], ["Hf", 0.8841, 0.8186, 0.9324], ["O", 0.7319, 0.8184, 0.9051], ["O", 0.8357, 0.183, 0.961], ["O", 0.4531, 0.311, 0.9077], ["Hf", 0.1407, 0.7451, 0.8161], ["Hf", 0.2905, 0.6963, 0.7604], ["O", 0.4951, 0.4776, 0.6725], ["O", 0.8836, 0.8904, 0.8544], ["O", 0.1682, 0.8307, 0.6692], ["O", 0.5205, 0.0106, 0.673], ["O", 0.2935, 0.3126, 0.7244], ["O", 0.205, 0.3697, 0.8996], ["O", 0.6812, 0.0069, 0.7187], ["O", 0.3753, 0.6049, 0.7901], ["O", 0.7974, 0.8128, 0.725], ["Nb", 0.492, 0.4404, 0.8723], ["O", 0.269, 0.847, 0.7819], ["O", 0.6575, 0.5955, 0.7922], ["Nb", 0.6445, 0.1061, 0.8066], ["O", 0.1678, 0.5418, 0.7269], ["O", 0.8256, 0.8882, 0.7886], ["Hf", 0.9161, 0.396, 0.769], ["O", 0.6662, 0.8268, 0.9622], ["O", 0.5423, 0.8806, 0.8948], ["Hf", 0.5155, 0.7413, 0.9291], ["O", 0.4887, 0.5083, 0.9638], ["O", 0.8278, 0.1514, 0.6718], ["O", 0.8113, 0.1704, 0.7768], ["O", 0.7478, 0.344, 0.7992], ["Hf", 0.1092, 0.3289, 0.7185], ["O", 0.4685, 0.5576, 0.9064]]}, "definitions": "The barrier for holes is the channel's valence edge less the insulator's, and that for electrons is the insulator's conduction edge less the channel's. By our own rule, the glass's valence edge passes over one filled level for every 20 anions, which in oxides usually puts it 0.2 to 0.7 eV under the highest, and with nitrogen can put it further. Its conduction edge passes over up to as many empty levels that are spread over fewer than ten atoms.", "run_times": ["r²SCAN and HSE06 on the channel's crystal (8 atoms): 8 s on 16 vCPUs (Intel Xeon).", "melt, quench and vibrations of the glass with PET-MAD, 6 runs (104 atoms): 2,087 to 2,902 s each on 4 vCPUs (AMD EPYC).", "r²SCAN relaxation of the glass in the DFT code, 6 runs (104 atoms): 132 to 905 s each on 16 vCPUs (AMD EPYC, Intel Xeon).", "levels of the glass in the DFT code, once with HSE06 and twice with dielectric-dependent PBE0, 6 runs (104 atoms): 396 to 592 s each on 16 vCPUs (AMD EPYC, Intel Xeon).", "melt and quench of the insulator on the channel with PET-MAD, 10 runs (265 atoms): 1,234 to 2,702 s each on 16 vCPUs (AMD EPYC, Intel Xeon).", "r²SCAN relaxation of the stack in the DFT code, 10 runs (361 atoms): 233 to 558 s each on 16 vCPUs (AMD EPYC, Intel Xeon)."]}